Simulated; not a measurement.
{"formula": "Mg5ZnCl12", "space_group": "C2/m", "property": "effective masses", "method": {"name": "r²SCAN+rVV10 without spin–orbit coupling or phonons, as the bare bands' conductivity masses, averaged over each edge's carriers at 300 K", "program": "The DFT code and BoltzTraP2 26.3.1", "known_error": "We have no test on bands as narrow as its holes', whose masses depend strongly on the functional, and whose real carriers often hop as small polarons, while in our tests the electrons' masses of 12 semiconductors were 8% off HSE06's."}, "notes": ["The layers lie in the ab plane.", "A carrier's mass is the harmonic mean over directions.", "The distance to the next band is the least at one k-point, among the states within 0.1 eV of the edge.", "A density-of-states mass gives the effective density of states at 300 K, and can lie under the conductivity mass where a band isn't parabolic.", "The calculated cell is nearly 3 copies of a smaller one. That folds the bands, so the next band can be the same one, brought from another wavevector.", "The remaining notes are on the crystal's structure and ground state.", "The gap of a halide in r²SCAN+rVV10 is typically 25 to 35% too narrow, by our tests."], "structure": {"cell": {"a": 6.248, "b": 10.822, "c": 11.846, "beta": 100.13}, "sites": [["Mg", "2a", 0, 0, 0], ["Mg", "4g", 0, 0.3334, 0], ["Mg", "4h", 0, 0.1667, 0.5], ["Zn", "2d", 0, 0.5, 0.5], ["Cl", "4i", 0.2099, 0, 0.6169], ["Cl", "4i", 0.3725, 0, 0.1177], ["Cl", "8j", 0.2035, 0.3355, 0.6169], ["Cl", "8j", 0.1273, 0.1667, 0.8821]], "relaxed_in": "r²SCAN+rVV10", "starting_structure": "a calculated one from the Alexandria database"}, "values": {"electron_mass_mₑ": 1.1, "electron_masses_by_direction_mₑ": {"along b": 0.93, "along a": 0.93, "normal to the ab plane": 1.9}, "electron_mass_within_layers_mₑ": 0.93, "electron_density_of_states_mass_mₑ": 1.0, "effective_density_of_conduction_states_at_300_K_per_cm3": 2.5e+19, "distance_to_the_next_conduction_band_eV": 1.12, "hole_mass_mₑ": 3.6, "hole_masses_by_direction_mₑ": {"normal to the ab plane": 1.7, "along a": 8.1, "along b": 9.5}, "hole_mass_within_layers_mₑ": 8.7, "hole_density_of_states_mass_mₑ": 8.2, "effective_density_of_valence_states_at_300_K_per_cm3": 5.9e+20, "distance_to_the_next_valence_band_eV": 0.0}, "ground_state": {"method": "r²SCAN+rVV10", "program": "dft", "energy_above_hull_meV_per_atom": 4, "magnetic_order": "none"}, "run_times": {"this_property": ["r²SCAN+rVV10 single point with band energies, 6 runs (18 atoms, 32 k-points): from 6 s (bands at 44 k-points) to 32 s (bands at 320 k-points) on 16 vCPUs, summing to 96 s.", "BoltzTraP2, band interpolation and Boltzmann transport (18 atoms, 8 bands, 572 irreducible k-points): 17 s on 4 vCPUs (AMD EPYC).", "Together these used 27 vCPU-minutes."]}}